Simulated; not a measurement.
{"formula": "Ti2Mn4Ga3", "space_group": "C2/m", "property": "Bader charges", "method": {"name": "r²SCAN, with Bader's analysis of the density", "program": "our DFT code", "known_error": "In our tests on over 100 crystals, our DFT code's and VASP's mean charges of an element differed by 0.01 e in the median, and by about 0.3 e at most, in perchlorates, where our DFT code's match a calculation with all the electrons."}, "notes": ["Sites are numbered by element in the order of the structure's list, and are given only where an element's atoms differ by 0.05 e or more.", "A Bader charge is not an oxidation state: in a salt it's usually smaller, and in an alloy it also counts how the atoms share the space.", "Our own script averages the atoms' charges, and gives any maximum of the density on a bond between two like atoms of a non-metal or metalloid to those atoms.", "Electrons between the atoms, as in an electride, count as an atom's unless the density has a maximum there.", "The remaining notes are on the crystal's structure and ground state.", "r²SCAN can give a metal moments that are too large, or that the real one lacks, and can choose the wrong order.", "r²SCAN's large moments on Mn made several metals' volumes over 5% too large in our tests."], "structure": {"cell": {"a": 9.517, "b": 3.582, "c": 8.267, "beta": 107.3}, "sites": [["Ti", "4i", 0.3286, 0, 0.7818], ["Mn", "4i", 0.0107, 0, 0.336], ["Mn", "4i", 0.339, 0, 0.1139], ["Ga", "2a", 0, 0, 0], ["Ga", "4i", 0.3408, 0, 0.4419]], "relaxed_in": "r²SCAN", "starting_structure": "a calculated one from the Alexandria database"}, "values": {"mean_charges_e": {"Ti": 1.04, "Mn": -0.01, "Ga": -0.68}, "charges_of_unlike_sites_e": {"Mn1": 0.05, "Mn2": -0.07, "Ga1": -0.77, "Ga2": -0.63}, "mean_basin_volumes_Å3": {"Ti": 11.4, "Mn": 14.7, "Ga": 17.7}}, "ground_state": {"method": "r²SCAN", "program": "our DFT code", "energy_above_hull_meV_per_atom": 47, "magnetic_order": "antiferromagnetic"}, "run_times": {"this_property": ["Our DFT code, r²SCAN single point with Bader charges (18 atoms, 336 k-points, spin-polarised): 3.3 min on 16 vCPUs (Intel Xeon)."]}}